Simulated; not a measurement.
{"formula": "C4H8N12O6", "space_group": "P2_1/c", "property": "band gap", "method": {"name": "HSE06, without phonons or spin–orbit coupling, but for the values that name the coupling", "program": "dft", "known_error": ""}, "structure": {"cell": {"a": 7.219, "b": 8.819, "c": 9.967, "beta": 118.04}, "sites": [["C", "4e", 0.0212, 0.213, 0.4661], ["C", "4e", 0.2187, 0.1752, 0.8766], ["H", "4e", 0.0839, 0.6992, 0.9854], ["H", "4e", 0.3068, 0.1049, 0.3329], ["H", "4e", 0.2938, 0.5416, 0.3606], ["H", "4e", 0.4134, 0.0928, 0.797], ["O", "4e", 0.2848, 0.7469, 0.8798], ["O", "4e", 0.3936, 0.5698, 0.7805], ["O", "4e", 0.4886, 0.2017, 0.1989], ["N", "4e", 0.0542, 0.0029, 0.9665], ["N", "4e", 0.0855, 0.1477, 0.937], ["N", "4e", 0.1028, 0.1048, 0.4242], ["N", "4e", 0.2236, 0.1735, 0.3684], ["N", "4e", 0.3139, 0.4303, 0.3408], ["N", "4e", 0.3965, 0.7053, 0.8212]], "relaxed_in": "r²SCAN+rVV10", "starting_structure": "a measured one from the Crystallography Open Database"}, "values": {"band_gap_eV": 3.16, "gap_type": "direct", "valence_top_at": "Γ", "conduction_bottom_at": "Γ", "least_direct_gap_eV": 3.16, "band_gap_with_spin_orbit_eV": 3.16}, "ground_state": {"method": "r²SCAN+rVV10", "program": "dft", "energy_above_hull_meV_per_atom": 501, "band_gap_eV": 2.19, "magnetic_order": "none"}, "notes_on_the_results": {"notes": ["Spin–orbit coupling doesn't change the gap in r²SCAN on this structure, and so is taken not to change HSE06's.", "The remaining notes are on the crystal's structure and ground state.", "Its volume ends 7% smaller than in the measured structure from which it began. The calculation leaves out thermal and zero-point expansion."]}, "run_times": {"this_property": ["HSE06 single point with band energies (60 atoms, 24 k-points, bands at 4 k-points): 44 s on 32 vCPUs (Intel Xeon).", "r²SCAN single point, 2 runs (60 atoms): 19 s (24 k-points) and 22 s (72 k-points) on 16 vCPUs (Intel Xeon).", "r²SCAN single point with band energies, 2 runs (60 atoms, 24 k-points): 8 s (bands at 5 k-points) and 23 s (bands at 70 k-points) on 16 vCPUs (AMD EPYC).", "r²SCAN+SOC single point with band energies (60 atoms, 24 k-points, with a search for the band edges over many further k-points): 34 s on 16 vCPUs (Intel Xeon).", "Together these used 52 vCPU-minutes.", "Of these, the runs added for a study of the band edges with spin–orbit coupling (methods run: r²SCAN, r²SCAN+SOC) used 28 vCPU-minutes.", "A calculation may also rest on runs that weren't added for it."]}}